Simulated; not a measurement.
{"material": "In(101) on TiSi₂(010) (C54 structure)", "family": "metal films on silicides and a germanide", "design": {"metal": "In(101)", "substrate": "TiSi2(010)"}, "interface": "In(101) on TiSi₂(010) (C54 structure)", "metal_structure": "body-centred tetragonal", "model": "A clean film on a clean face, at 0 K. It is strained to a common cell with at least six of its atoms to a layer, and never to a smaller one or a multiple of that, even where the two lattices match, so it usually meets the face at many different sites. The work of adhesion is the work to part them, or twice the metal's surface energy if that is less. The contact angle follows from it by the Young–Dupré equation.", "method": "r²SCAN+rVV10 with PAW at 450 eV, in the DFT code. The learned potential PET-MAD searched for the face's reconstruction and the film's placing, and DFT relaxed the lowest that it found, with the ceramic's lower half held and the film's outer layers rigid. There is no dipole correction. Each material's crystal and surface energy, and an insulator's band edges, were calculated once beforehand, and aren't among this design's timed runs.", "check_against_measurements": {"summary": "No measurement of wetting was found for these crystals, so the values are unchecked. On insulating oxides and halides, the same method's changes were 0.73 J/m² off, against 0.84 for predicting none.", "properties": {}}, "caution": "Some of these results are doubtful; see the notes after them.", "work_of_adhesion_J_per_m2": 1.03, "work_to_part_J_per_m2": 1.67, "work_to_part_before_sides_relax_J_per_m2": 2.01, "work_to_part_by_PET_MAD_J_per_m2": 1.37, "given_back_as_sides_relax_J_per_m2": {"film": 0.26, "ceramic": 0.08}, "contact_angle_degrees": 0, "metal_surface_energy_J_per_m2": 0.52, "ceramic_surface_energy_mean_of_both_faces_J_per_m2": 2.17, "first_layer_above_highest_ceramic_atom_angstrom": 1.84, "first_layer_to_nearest_ceramic_atom": {"In–Si": {"least_angstrom": 2.73, "mean_angstrom": 2.8, "film_atoms": 9, "film_atoms_near_the_least": 9, "near_means_within_angstrom": 0.35}, "In–Ti": {"least_angstrom": 3.0, "mean_angstrom": 3.14, "film_atoms": 9, "film_atoms_near_the_least": 7, "near_means_within_angstrom": 0.35}}, "in_the_top_angstrom_of_a_cell_of_the_bare_face": "1 Si and 1 Ti", "area_angstrom2": 81.2, "film_principal_strains": [-0.0148, -0.0355], "angle_as_laid_between_film_shortest_in_plane_bond_and_face_shortest_repeat_degrees": 0.0, "k_mesh": [3, 3, 1], "crystals": ["TiSi₂ is indexed in Fddd, with a = 4.771 Å, b = 8.210 Å, c = 8.514 Å, as DFT relaxed it. It started from the Crystallography Open Database's entry 1532210, which PET-MAD relaxed first."], "structure_relaxed_by_PET_MAD": {"cell_angstrom": [[9.541, 0.0, 0.0], [-4.771, 8.514, 0.0], [0.0, 0.0, 28.759]], "elements": ["Si", "Si", "Si", "Si", "Ti", "Ti", "Ti", "Ti", "Si", "Si", "Si", "Si", "Si", "Si", "Si", "Si", "Ti", "Ti", "Ti", "Ti", "Si", "Si", "Si", "Si", "Si", "Si", "Si", "Si", "Ti", "Ti", "Ti", "Ti", "Si", "Si", "Si", "Si", "Si", "Si", "Si", "Si", "Ti", "Ti", "Ti", "Ti", "Si", "Si", "Si", "Si", "In", "In", "In", "In", "In", "In", "In", "In", "In", "In", "In", "In", "In", "In", "In", "In", "In", "In", "In", "In", "In", "In", "In", "In", "In", "In", "In", "In", "In", "In", "In", "In", "In", "In", "In", "In"], "positions_angstrom": [[-2.183, 8.292, 5.5], [0.202, 4.036, 5.5], [2.588, 8.292, 5.5], [4.973, 4.036, 5.5], [8.311, 2.076, 6.058], [5.926, 6.332, 6.058], [3.541, 2.076, 6.058], [1.155, 6.332, 6.058], [0.06, 0.004, 6.697], [-2.326, 4.261, 6.697], [4.83, 0.004, 6.697], [2.445, 4.261, 6.697], [1.152, 2.168, 7.199], [-1.233, 6.425, 7.199], [5.923, 2.168, 7.199], [3.538, 6.425, 7.199], [2.358, 0.022, 8.166], [-0.028, 4.279, 8.166], [7.128, 0.022, 8.166], [4.743, 4.279, 8.166], [-1.193, 2.128, 8.786], [-3.578, 6.386, 8.786], [3.578, 2.128, 8.786], [1.193, 6.386, 8.786], [9.526, 0.004, 9.371], [7.137, 4.261, 9.353], [4.749, 0.004, 9.371], [2.367, 4.26, 9.354], [1.177, 2.137, 10.061], [-1.209, 6.392, 10.059], [5.951, 2.134, 10.058], [3.559, 6.394, 10.059], [2.371, 0.004, 10.967], [-0.017, 4.264, 10.998], [7.141, 0.005, 11.015], [4.756, 4.262, 10.967], [-1.19, 2.14, 11.326], [-3.615, 6.402, 11.368], [3.588, 2.121, 11.366], [1.159, 6.381, 11.328], [4.752, 8.536, 12.241], [7.126, 4.242, 12.156], [-0.006, 8.5, 12.241], [2.386, 4.279, 12.157], [1.298, 2.089, 12.667], [-1.308, 6.423, 12.669], [5.97, 2.114, 12.685], [3.565, 6.396, 12.683], [4.943, 7.046, 15.26], [7.533, 5.115, 15.023], [3.798, 10.976, 14.235], [2.387, 8.501, 14.324], [4.753, 4.255, 14.08], [-0.134, 9.975, 15.263], [7.157, 8.523, 14.146], [10.494, 6.046, 14.24], [6.76, 11.892, 15.02], [7.175, 5.767, 17.879], [8.73, 2.843, 17.384], [5.518, 8.619, 17.864], [3.892, 5.61, 17.773], [5.617, 2.958, 17.791], [2.36, 8.513, 17.496], [10.31, 5.684, 17.398], [11.888, 2.815, 17.878], [8.718, 8.465, 17.844], [7.093, 8.015, 20.56], [8.684, 5.177, 20.56], [5.503, 10.853, 20.56], [3.913, 8.015, 20.56], [5.503, 5.177, 20.56], [2.323, 10.853, 20.56], [10.274, 8.015, 20.56], [11.864, 5.177, 20.56], [8.684, 10.853, 20.56], [5.503, 6.885, 23.259], [7.093, 4.047, 23.259], [3.913, 9.723, 23.259], [2.323, 6.885, 23.259], [3.913, 4.047, 23.259], [0.732, 9.723, 23.259], [8.684, 6.885, 23.259], [10.274, 4.047, 23.259], [7.093, 9.723, 23.259]]}, "structure_relaxed_by_DFT": {"cell_angstrom": [[9.541, 0.0, 0.0], [-4.771, 8.514, 0.0], [0.0, 0.0, 28.759]], "elements": ["Si", "Si", "Si", "Si", "Ti", "Ti", "Ti", "Ti", "Si", "Si", "Si", "Si", "Si", "Si", "Si", "Si", "Ti", "Ti", "Ti", "Ti", "Si", "Si", "Si", "Si", "Si", "Si", "Si", "Si", "Ti", "Ti", "Ti", "Ti", "Si", "Si", "Si", "Si", "Si", "Si", "Si", "Si", "Ti", "Ti", "Ti", "Ti", "Si", "Si", "Si", "Si", "In", "In", "In", "In", "In", "In", "In", "In", "In", "In", "In", "In", "In", "In", "In", "In", "In", "In", "In", "In", "In", "In", "In", "In", "In", "In", "In", "In", "In", "In", "In", "In", "In", "In", "In", "In"], "positions_angstrom": [[-2.183, 8.292, 5.5], [0.202, 4.036, 5.5], [2.588, 8.292, 5.5], [4.973, 4.036, 5.5], [8.311, 2.076, 6.058], [5.926, 6.332, 6.058], [3.541, 2.076, 6.058], [1.155, 6.332, 6.058], [0.06, 0.004, 6.697], [-2.326, 4.261, 6.697], [4.83, 0.004, 6.697], [2.445, 4.261, 6.697], [1.152, 2.168, 7.199], [-1.233, 6.425, 7.199], [5.923, 2.168, 7.199], [3.538, 6.425, 7.199], [2.358, 0.022, 8.166], [-0.028, 4.279, 8.166], [7.128, 0.022, 8.166], [4.743, 4.279, 8.166], [-1.193, 2.128, 8.786], [-3.578, 6.386, 8.786], [3.578, 2.128, 8.786], [1.193, 6.386, 8.786], [9.532, -0.001, 9.407], [7.142, 4.262, 9.386], [4.758, 0.01, 9.408], [2.378, 4.262, 9.387], [1.184, 2.136, 10.049], [-1.208, 6.391, 10.05], [5.956, 2.138, 10.079], [3.558, 6.394, 10.084], [2.373, 0.011, 10.923], [-0.011, 4.266, 10.956], [7.14, 0.01, 10.997], [4.757, 4.268, 10.921], [-1.19, 2.145, 11.377], [-3.605, 6.402, 11.459], [3.578, 2.127, 11.463], [1.16, 6.381, 11.382], [4.752, 8.543, 12.199], [7.133, 4.249, 12.135], [-0.01, 8.506, 12.203], [2.385, 4.284, 12.14], [1.234, 2.125, 12.679], [-1.266, 6.41, 12.681], [5.908, 2.152, 12.747], [3.602, 6.383, 12.754], [4.999, 7.056, 15.253], [7.543, 5.124, 14.984], [3.759, 10.955, 14.232], [2.377, 8.512, 14.25], [4.753, 4.258, 14.083], [-0.232, 9.961, 15.252], [7.144, 8.526, 14.027], [10.52, 6.064, 14.254], [6.748, 11.89, 14.988], [7.152, 5.728, 17.856], [8.754, 2.822, 17.308], [5.537, 8.624, 17.851], [3.877, 5.617, 17.734], [5.621, 2.923, 17.746], [2.376, 8.483, 17.409], [10.261, 5.681, 17.37], [11.893, 2.834, 17.863], [8.739, 8.441, 17.858], [7.091, 8.029, 20.576], [8.681, 5.191, 20.576], [5.5, 10.867, 20.576], [3.91, 8.029, 20.576], [5.5, 5.191, 20.576], [2.32, 10.867, 20.576], [10.271, 8.029, 20.576], [11.861, 5.191, 20.576], [8.681, 10.867, 20.576], [5.5, 6.899, 23.276], [7.091, 4.061, 23.276], [3.91, 9.737, 23.276], [2.32, 6.899, 23.276], [3.91, 4.061, 23.276], [0.73, 9.737, 23.276], [8.681, 6.899, 23.276], [10.271, 4.061, 23.276], [7.091, 9.737, 23.276]]}, "work_of_adhesion_is_capped": "The calculated work to part is larger than the metal's own work of cohesion, so the work of adhesion is the latter. The work to part is the interface's, and a margin of under about 0.1 J/m² doesn't settle which would break first.", "notes_on_the_results": {"warnings": ["The first layer's atoms have moved sideways against one another by 1.0 Å in rms, so that layer has turned or rearranged under the rest of the film, and the results are for that structure. In PET-MAD this placing takes 1.37 J/m² to part, against a median of 1.36 for all 16.", "Relaxed from where they part, the two sides would give 1.75 J/m². The work to part is less, since a side lies lower when it's relaxed as it was first made."]}, "run_times": ["search of a film's placings with PET-MAD (84 atoms): 83 s on 16 vCPUs (AMD EPYC).", "r²SCAN+rVV10 relaxation of a slab, 5 runs (36 to 84 atoms): 30 to 353 s each on 16 vCPUs (AMD EPYC)."]}